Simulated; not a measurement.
{"formula": "Mg2ZnP2", "space_group": "P3m1", "property": "spin–orbit splittings at the band edges", "method": {"name": "r²SCAN with spin–orbit coupling", "program": "dft", "known_error": "In our tests on 11 semiconductors with no atom heavier than tellurium, r²SCAN's split-off energies were typically 5% under the measured ones (in Carrier and Wei, arXiv:cond-mat/0403409), while its gaps are usually too narrow, and its spin splittings have had only one test against measurement (Sakano et al., arXiv:1205.3005)."}, "notes": ["The bands, and so the gap, were made self-consistent with spin–orbit coupling, with no atom moved.", "Coordinates of k are in the reciprocal axes of the conventional cell.", "The remaining notes are on the crystal's structure and ground state.", "The gap in r²SCAN is typically 20 to 30% too narrow, by our tests."], "structure": {"cell": {"a": 4.015, "c": 6.551}, "sites": [["Mg", "1a", 0, 0, 0], ["Mg", "1b", "1/3", "2/3", 0.3596], ["Zn", "1c", "2/3", "1/3", 0.7272], ["P", "1a", 0, 0, 0.6099], ["P", "1c", "2/3", "1/3", 0.1335]], "relaxed_in": "r²SCAN", "starting_structure": "a calculated one from the Materials Project"}, "values": {"r²SCAN_gap_without_the_coupling_eV": 1.37, "r²SCAN_gap_with_the_coupling_eV": 1.36, "valence_top_at": "Γ", "conduction_bottom_at": "near k = (0.43, 0, 0.35)", "valence_spin_splitting_meV": 0, "valence_spin_splitting_coefficient_α_eV_Å": "under 0.05", "conduction_spin_splitting_meV": 0}, "ground_state": {"method": "r²SCAN", "program": "dft", "energy_above_hull_meV_per_atom": 15, "magnetic_order": "none"}, "notes_on_the_results": {"notes": ["Without the coupling, the valence edge at Γ has three levels within 92 meV. With it, the second pair of levels there lies 83 meV lower than the first, and the third 116 meV lower. The closest fit to one threefold level has a split-off energy of 44 meV. That doesn't count as a value, since unrelated levels can fit so small an energy by chance.", "Without the coupling, the conduction edge isn't a threefold level that lies clear of the other bands, so it gets no split-off energy.", "Spins at the valence edge: the band's two branches lie within 1 meV of each other. Near Γ they have no splitting that is linear in k, or one with a coefficient under 0.05 eV Å. The fit gives about 0.022, which is too small to be resolved here.", "Spins at the conduction edge: the band's two branches lie within 1 meV of each other. The edge lies 0.188 Å⁻¹ from L, where time reversal makes them meet, and 217 meV lower than the band there. That is more than the splitting, so the edge has been moved by something else, and no linear coefficient describes it."]}, "run_times": {"this_property": ["r²SCAN+SOC single point with band energies (5 atoms, 144 k-points, with a search for the band edges over many further k-points): 8 s on 16 vCPUs (AMD EPYC)."]}}